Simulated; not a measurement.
{"formula": "Sr2AuN", "space_group": "R-3m", "property": "lattice thermal conductivity", "of": {"temperature_K": 300}, "method": {"name": "the phonons' Boltzmann equation with three-phonon, four-phonon and isotope scattering, and wave-like tunnelling between branches, on forces from r²SCAN", "program": "The DFT code, phono3py 4.13 and FourPhonon 1.3, with our own scripts for the force constants", "known_error": "In our tests near 300 K, some in PBEsol, crystals that were too anharmonic for this method or had imaginary modes came out at 0.3 to 4 times the measured value."}, "notes": ["The crystal is taken as perfectly ordered, and any mixing of its elements on one kind of site, as in a solid solution, would usually lower the conductivity, and greatly if their masses differ widely.", "Wavevectors q are in the reciprocal axes of the conventional cell.", "The values leave out spin–orbit coupling.", "The remaining notes are on the crystal's structure and ground state.", "With spin–orbit coupling a gap in r²SCAN is usually too narrow, so it needn't be nearer the real one than the gap without."], "caution": "Some of these results are doubtful; see the notes after them.", "values": {"conductivity_W_per_m_K": null}, "structure": {"cell": {"a": 3.877, "c": 22.318}, "sites": [["Sr", "6c", 0, 0, 0.2273], ["Au", "3a", 0, 0, 0], ["N", "3b", 0, 0, 0.5]], "relaxed_in": "r²SCAN", "starting_structure": "a calculated one from the Alexandria database"}, "ground_state": {"method": "r²SCAN", "program": "dft", "energy_above_hull_meV_per_atom": 8, "magnetic_order": "none"}, "notes_on_the_results": {"notes": ["The conductivity isn't settled, since at 300 K the calculated widths of its phonons are on average 17.9% of their frequencies, counting none as over 100%, and we trust this perturbation theory only up to 8%. The fitted force constants give no imaginary phonon.", "The solution itself came to 0.63 W/(m K), as a mean over directions. That and the figures below may be far off, and count as no values. In our tests, crystals that were too anharmonic mostly came out at 0.4 to 0.9 times their measured conductivities, but CuI at 4 times. The force constants were fitted to the forces in 108 randomly displaced supercells, with Born charges found by perturbation theory with r²SCAN.", "By direction, the solution came to 0.74 W/(m K) in the plane of a and b, and 0.40 along c.", "The heat capacity is 1.61 MJ/(m³ K). In displacements as large as classical thermal motion's, the cubic forces are 19% of the harmonic ones. The strongest bonds set that figure, which says little of a loosely held atom. Over all the modes, most of which carry little heat, the phonons' widths are on average 17.9% of their frequencies. Four-phonon collisions make 8% of the scattering of those that carry the heat.", "Half of the heat is carried by phonons below 99 cm⁻¹, and nine tenths below 312, in a spectrum that reaches 426 and whose widest gap runs from 194 to 251. Half is carried by free paths of over 1.1 nm, in modes that hold 9.9% of the heat capacity. Half is carried by phonons that are faster than 1.8 km/s, and half by those that live longer than 0.76 ps. These medians follow whichever modes still carry the heat, so more scattering can raise them.", "By frequency, in steps of 50 cm⁻¹ from zero, the shares of the heat are 30, 21, 24, 9, 0, 3 and 10%, with 3% above 350. By branch, counted from the lowest at each wavevector, the first 6 carry 10, 9, 14, 10, 11 and 10%, and the other 6 together 37%.", "These are the 8 modes with the largest shares of the heat on this mesh of 3,969 wavevectors, each with its number of equivalent wavevectors, its frequency, speed and lifetime, and their joint share: branch 3 at q = (0, 0, 1/3), ×2, 18 cm⁻¹, 3.6 km/s, 22 ps, 2.7%; branch 1 at q = (1/21, 0, 0), ×6, 9 cm⁻¹, 2.0 km/s, 23 ps, 2.2%; branch 2 at q = (0, 1/21, 1/3), ×6, 16 cm⁻¹, 2.2 km/s, 15 ps, 1.6%; branch 3 at q = (1/21, 0, 1/3), ×6, 25 cm⁻¹, 3.5 km/s, 5.4 ps, 1.5%; branch 2 at q = (1/21, 0, 0), ×6, 10 cm⁻¹, 2.1 km/s, 7.4 ps, 0.8%; branch 3 at q = (1/21, 1/21, 1/3), ×12, 32 cm⁻¹, 2.9 km/s, 2.7 ps, 0.8%; branch 3 at q = (1/21, 0, 0), ×6, 16 cm⁻¹, 3.3 km/s, 2.8 ps, 0.7%; branch 1 at q = (1/21, 0, 1/3), ×6, 11 cm⁻¹, 1.6 km/s, 12 ps, 0.7%. The modes nearest Γ also stand for the longer waves that the mesh misses, so their shares, and those of the lowest frequencies, depend on the mesh.", "It would be 7% higher without four-phonon scattering, the same with one isotope of each element, and 2% lower by relaxation times, which treat every collision as resisting the flow. Tunnelling between modes gives 25% of it, or 0.16 W/(m K), which is left out of the shares of the heat above. Our own correction for the longest sound waves, which phono3py's mesh samples poorly, gives 4% of the conductivity. In grains of 100 nm, whose walls scatter every phonon, it is 0.60 W/(m K), or 95% as much. That includes 0.16 W/(m K) of tunnelling, which was calculated again with the walls' scattering added to the modes' widths. Of the heat in those grains, tunnelling aside, half is carried below 101 cm⁻¹ and nine tenths below 315, and the lowest three branches carry 29%. With tunnelling, the conductivity within such a grain is 0.72 W/(m K) along a, 0.72 along b and 0.36 along c. Tunnelling isn't calculated again for the mean values without four-phonon scattering and with one isotope of each element, but is held at 0.16 W/(m K).", "By the fitted force constants, the lowest optical mode at Γ is 62 cm⁻¹, moving the atoms mostly perpendicular to c, with 49% of its kinetic energy on Au and 47% on Sr; and the lowest mode of the waves that double the cell, at q = (1/2, 0, 1/2), is 14 cm⁻¹, moving the atoms mostly perpendicular to c, with 94% of its kinetic energy on Au. Under 40 cm⁻¹ the fit can be off by tens of cm⁻¹, and can hide a weak instability. A mode can be low because its atoms are heavy, so these shares needn't show which atom is held most loosely.", "At 300 K its phonons are strongly damped. Heat then also shifts their frequencies, which is left out, and can change the value by a third or more.", "A separate calculation of its harmonic spectrum, by frozen waves, found no imaginary mode at its own wavevectors.", "The remaining notes are on the crystal's structure and ground state.", "Another structure of this formula, a measured one (COD 1510242) in space group Cmcm, lies 5 meV per atom below the crystal.", "At its size, the gap in r²SCAN is typically 20 to 40% too narrow, by our tests, and can be under half the real one."]}, "run_times": {"this_property": ["Drawing of randomly displaced supercells: 1 s on 4 vCPUs (Intel Xeon).", "r²SCAN single point, 28 runs: from 7 s (32 atoms, 12 k-points) to 26 s (28 atoms, 15 k-points) on 16 vCPUs, summing to 6.3 min.", "r²SCAN single point, 84 runs: from 13 s (16 atoms, 18 k-points) to 50 s (24 atoms, 18 k-points) on 4 vCPUs (Intel Xeon), summing to 37 min.", "r²SCAN DFPT permittivity and Born charges with their ground state (4 atoms, 400 k-points, 1,350-point k-mesh for the density and further k-points of its own for the field's response): 23 s on 16 vCPUs (Intel Xeon).", "phono3py and FourPhonon, phonon Boltzmann transport with three-phonon scattering and randomly sampled four-phonon processes, after a fit of force constants to given forces (4 atoms, 3,969 three-phonon q-points): 7.6 min on 16 vCPUs (AMD EPYC).", "Together these used 6.3 vCPU-hours."]}}